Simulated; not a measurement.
{"formula": "InTe", "space_group": "R3m", "property": "point defect", "of": {"defect": "N on Te's site", "site": ["Te", "3a", 0, 0, 0.2816]}, "method": {"name": "r²SCAN+rVV10 supercell at one k-point, searched from several starting structures in PBEsol, corrected for its size, and set against HSE06's band edges", "program": "VASP 6.6.1, with our DFT code for the band edges and the permittivity, and pydefect 0.10.1 for the correction", "known_error": "Twenty-four acceptors' levels were 0.26 eV from measured ones on average, and mostly too deep; formation energies were 0.5 eV off for Schottky and Frenkel pairs, nearly all in halides, and a like calculation of neutral oxygen vacancies was 0.8 eV off."}, "notes": ["N₂ is taken as no richer than at 1000 K and 1 bar, and all else is at 0 K.", "The remaining notes are on the crystal's structure and ground state.", "Without spin–orbit coupling, a narrow gap in r²SCAN+rVV10 of a compound of Sb, Te, Hg or Tl can be too wide as well as too narrow."], "caution": "Some of these results are doubtful; see the notes after them.", "values": {"host_band_gap_eV": 1.02, "stable_charges": [0, -1], "transition_levels": [{"charges": "0/-1", "above_valence_band_eV": 0.07, "below_conduction_band_eV": 0.95, "kind": "probably a shallow acceptor"}], "formation_energy_with_fermi_level_at_valence_band_top_eV": {"0": 2.62, "-1": 2.69}, "formation_energy_with_fermi_level_in_mid_gap_eV": 2.19, "growth_for_these_energies": {"favours_the_defect": "most", "chemical_potentials_from_elements_at_0_K_eV": {"N": -1.03, "Te": -0.87}, "in_equilibrium_with": ["N₂ gas at 1000 K and 1 bar", "solid In₄Te₃ from the Materials Project"]}, "unpaired_electrons": {"0": 1, "-1": 0}}, "structure": {"cell": {"a": 4.312, "c": 26.659}, "sites": [["In", "3a", 0, 0, 0], ["In", "3a", 0, 0, 0.1042], ["Te", "3a", 0, 0, 0.2816], ["Te", "3a", 0, 0, 0.4894]], "relaxed_in": "r²SCAN+rVV10", "starting_structure": "a calculated one from the Open Quantum Materials Database"}, "ground_state": {"method": "r²SCAN+rVV10", "program": "our DFT code", "energy_above_hull_meV_per_atom": 0, "magnetic_order": "none"}, "notes_on_the_results": {"notes": ["Charges from +1 to −1 were calculated, in a supercell of 48 atoms whose images lie 12.6 Å apart. There, at one mean-value k-point, away from Γ, VASP relaxed nine defect structures with PBEsol, and then, with r²SCAN+rVV10, the best at each charge that the defect held. A relaxation stops, often at its first step in the second functional, once it is predicted to gain under 4 meV more in the first or 8 meV in the second, and that gain is counted. One that runs out of steps may have up to 50 meV left. The size correction (after Kumagai and Oba) uses a static permittivity of 8.7 to 11.7 by axis. Of two sites it is on the one that is lowest at a charge of −1, by 0.01 eV in PBEsol. Its other charges were started only there, and on another site its levels may differ.", "Aligned by the mean electrostatic potential, HSE06's valence-band top lies 0.15 eV below r²SCAN+rVV10's, and its conduction-band bottom 0.16 eV above r²SCAN+rVV10's, whose gap is 0.70 eV with the supercell's settings. These values leave out spin–orbit coupling, which narrows the ground state's gap by 0.10 eV. Unless it is said below, a deep level stays put while those edges move, so its depth changes by that edge's shift.", "At a charge of 0 the hole has a wide orbital made of the band's own states, so that hole's energy is counted from the valence-band top, and moves with it from r²SCAN to HSE06.", "At a charge of −1, it has 3 In at 2.16 Å, where Te had 3 In at 2.85 Å, and lies 0.6 Å off the site. At a charge of 0, with one unpaired electron, it has 3 In at 2.15 Å, where Te had 3 In at 2.85 Å, and lies 0.8 Å off the site.", "The level (0/−1) is probably shallow, since nearly all of its depth is the correction for the cell's size. Only the nearest neighbours are listed, so longer bonds may be left out."]}, "run_times": {"this_property": ["Our DFT code, r²SCAN single point, 2 runs (4 atoms): 6 s (81 k-points) and 9 s (338 k-points) on 4 vCPUs (AMD EPYC).", "Our DFT code, r²SCAN single point with band energies, 2 runs (4 atoms, 196 k-points): 8 s (bands at 9 k-points) and 13 s (bands at 88 k-points) on 4 vCPUs (AMD EPYC).", "Our DFT code, HSE06 single point with band energies (4 atoms, 100 k-points, bands at 2 k-points): 32 s on 16 vCPUs (AMD EPYC).", "Our DFT code, r²SCAN single point with band energies (4 atoms, 196 k-points, bands at 4 k-points): 9 s on 4 vCPUs (Intel Xeon).", "Our DFT code, r²SCAN DFPT Γ-point phonons, permittivity and Born charges with their ground state (4 atoms, 338 k-points, further k-points of its own for the field's response): 52 s on 16 vCPUs (AMD EPYC).", "pydefect, finite-size charge corrections, 8 runs: 2 to 3 s each on 4 vCPUs (AMD EPYC), summing to 20 s.", "Its runs, timed or not, include those on the perfect crystal, and any on an element, but not those behind its hull of competing phases."]}}